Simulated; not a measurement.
{"formula": "KSmTe2", "space_group": "R-3m", "property": "effective masses", "method": {"name": "r²SCAN+rVV10 without spin–orbit coupling or phonons, as the bare bands' conductivity masses, averaged over each edge's carriers at 300 K", "program": "Our DFT code and BoltzTraP2 26.3.1", "known_error": "We have no test with 4f electrons in the core, and in our tests against HSE06 with spin–orbit coupling, r²SCAN's mean masses were 8% off for the electrons of 12 semiconductors and 13% off for the holes of nine, which were mostly too light."}, "notes": ["A carrier's mass is the harmonic mean over directions.", "The distance to the next band is the least at one k-point, among the states within 0.1 eV of the edge.", "Spin–orbit coupling on its heavy atoms can change the masses markedly.", "Real 4f levels, which are left out, can lie within the gap, and then take the place of a band edge.", "Spin–orbit coupling splits a degenerate valence top, and can make the holes' density-of-states mass lighter.", "Coordinates of k are in the reciprocal axes of the conventional cell.", "The remaining notes are on the crystal's structure and ground state.", "Sm is calculated as trivalent, with its 4f electrons held in the core, so their moment and levels are left out. Its PAW file is pslibrary's, regenerated with an added f projector that was set by agreement with VASP.", "Sm's empty 4f level may really lie below the conduction band, and narrow the gap.", "The gap in r²SCAN+rVV10 is typically 20 to 30% too narrow, by our tests.", "With spin–orbit coupling a gap in r²SCAN+rVV10 is usually too narrow, so it needn't be nearer the real one than the gap without.", "The ground state's values with spin–orbit coupling are our DFT code's without it, plus the changes that VASP finds in r²SCAN, since our DFT code can't add it with our PAW files that hold 4f electrons in the core."], "caution": "The crystal's structure or ground state is in some doubt; see the notes after the results.", "structure": {"cell": {"a": 4.53, "c": 24.323}, "sites": [["K", "3a", 0, 0, 0], ["Sm", "3b", 0, 0, 0.5], ["Te", "6c", 0, 0, 0.2386]], "relaxed_in": "r²SCAN+rVV10", "starting_structure": "a calculated one from the Materials Project"}, "values": {"electron_mass_mₑ": 0.48, "electron_masses_by_direction_mₑ": {"in the ab plane": 0.41, "along c": 0.71}, "electron_density_of_states_mass_mₑ": 1.3, "effective_density_of_conduction_states_at_300_K_per_cm3": 3.7e+19, "conduction_bottom_at": "zone-boundary point k = (0, 0.5, 1)", "distance_to_the_next_conduction_band_eV": 2.03, "hole_mass_mₑ": 0.52, "hole_masses_by_direction_mₑ": {"in the ab plane": 0.38, "along c": 2.1}, "hole_density_of_states_mass_mₑ": 1.0, "effective_density_of_valence_states_at_300_K_per_cm3": 2.5e+19, "valence_top_at": "Γ", "distance_to_the_next_valence_band_eV": 0.0}, "ground_state": {"method": "r²SCAN+rVV10", "program": "our DFT code", "energy_above_hull_meV_per_atom": 0, "magnetic_order_without_4f_moments": "none"}, "notes_on_the_results": {"notes": ["Two bands meet at the valence top.", "The remaining notes are on the crystal's structure and ground state.", "The ground state's band edges weren't searched for again with spin–orbit coupling, so its gap with that may be too wide."]}, "run_times": {"this_property": ["Our DFT code, r²SCAN+rVV10 single point with band energies, 4 runs (4 atoms, 64 k-points): from 6 s (bands at 48 k-points) to 13 s (bands at 256 k-points) on 4 vCPUs (AMD EPYC), summing to 41 s.", "Our DFT code, r²SCAN+rVV10 single point with band energies, 2 runs (4 atoms, 64 k-points, bands at 320 k-points): 8 to 9 s each on 16 vCPUs (AMD EPYC).", "BoltzTraP2, band interpolation and Boltzmann transport (4 atoms, 4 bands, 725 irreducible k-points): 28 s on 4 vCPUs (AMD EPYC).", "Together these used 9.1 vCPU-minutes."]}}